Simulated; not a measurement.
{"property": "core-level binding energies and their shifts (XPS)", "surface": "Si(100)-(2×1), with one OH and one H on each dimer, and every OH on the same side of the row", "species": "BuNH2 (butylamine), adsorbed whole. No atom of it is within bonding distance of the surface. It donates 1 hydrogen bond and accepts 1 hydrogen bond.", "structure_from": "r²SCAN+rVV10 in our DFT code relaxed it, after a search with a learned potential. It's the lowest structure found in which the adsorbate stays whole, and its reactions, which may lead lower, weren't searched for. In that functional it lies at -0.95 eV from the clean slab and the free adsorbate.", "series": ["Core levels after adsorption of ammonia and the primary amines, RNH2, on Si(100)-(2×1), with one OH and one H on each dimer, and every OH on the same side of the row, changing the group R", "Core levels after adsorption of butyl compounds, BuX, on Si(100)-(2×1), with one OH and one H on each dimer, and every OH on the same side of the row, changing the head group X", "Core levels after adsorption of BuNH2 on Si(100), changing how the surface is ended"], "slab": "The slab was cut from the bulk crystal, with 7 atomic layers and an H-capped back. The lowest 2 layers and their H are held. The best arrangements from annealing with the learned potential PET-MAD-S were at most 0.01 eV lower in DFT. Here its cell has 56 Si, 35 H, 4 O, 4 C and N in all, on 1.18 nm², which makes 0.85 of the added species per nm². The clean face is metastable, as a rearranged form of a slab of 84 atoms lies about 0.8 eV lower in r²SCAN+rVV10.", "definition": "A binding energy is the energy that takes one electron out of that atom's core shell, with the other electrons relaxed and the nuclei held, as in the main line of an X-ray photoelectron spectrum (XPS). It counts from the clean face's vacuum level, with the substrate's own lines held where they are on the clean face, as spectra are aligned in practice. A measured spectrum counts from the sample's Fermi level, and so lies several eV lower, so it's the distances between the lines here, the substrate's included, that compare with one. A shift is this line less the other, so that a positive one is a higher binding energy. Its initial-state part is the change in the depth of the shell's Kohn–Sham level without a hole, and its final-state part is the rest, which is negative where the hole is better screened. Satellites, multiplets and vibrations are left out.", "method": "Plane-wave PAW DFT in VASP 6.6.1, in r²SCAN, HSE06 and PBEsol, all on that one structure, with a cutoff of 450 eV, real-space projectors, Gaussian smearing of 0.05 eV, a shifted 2×2 mesh, and the Coulomb kernel cut off across the vacuum. The PAW files are Si_GW, H, O, C and N_GW. Each energy is the difference of two self-consistent total energies, with and without the hole (ΔSCF). The hole is spherical and has no spin, and the rest of the core is frozen. The runs have no spin. The electron leaves the slab. Our own classical correction turns the thin slab, with a hole in every cell, into a thick solid with one hole. It treats the hole as a charge in a layered dielectric (after Komsa and Pasquarello, Phys. Rev. Lett. 110, 095505, 2013), whose permittivity is the slab's own answer to a field in r²SCAN. With a hole the bands' fillings are held, with few or no empty bands, so VASP's warnings of too few bands and of their order are expected. The energy is minimised until a step gains under 3 meV, or for at most 16 steps (twice, if those still gain over 30), in PBEsol from the ground state's orbitals, and then in each other functional from the last one's. That aims at the state which grows out of the ground state, though where the hole pulls an empty level down, electrons can drift into it. HSE06 took one point of that mesh, plus r²SCAN's change from there to the whole mesh. Charges are Bader's, from critic2, and count the hole's own. They're only a rough guide to a shift, since a hole makes its atom's basin swell, and the border between two atoms of one element moves easily. So a species' gain of Bader electrons overstates what the hole draws from the slab, most of all where its atom is bonded to the surface. A bond here is a distance within about 0.4 Å of the sum of two covalent radii.", "scale": "The calculation gives only differences, so each functional is made to match one measured line of each element, which no shift depends on: N 1s at 405.52 eV in NH3 gas (as given by Jana and Herbert, 2023); C 1s at 290.84 eV in CH4 gas (as given by Wang and Chong, 2025); Si 2p3/2 at 107.1 eV in SiH4 gas (our estimate from the 107.3 eV that Ozaki et al., 2016 give for Si 2p, which we take for the doublet's centre).", "known_errors": "Our lab check was on bare and ended faces of Si, Ge, diamond and SiC, small organic molecules on Si and Ge, and bare III–V faces. r²SCAN missed 31 measured shifts between two lines of one element in one sample by 0.12 eV on average, or 25% of their mean size (HSE06 by 0.12 eV and PBEsol by 0.14 eV), and by 0.6 at most, and had the right sign in 24 of the 25 of 0.2 eV or more. It missed 6 distances between lines of unlike elements by 0.17 eV on average, or 0.06% (HSE06 by 0.16 eV and PBEsol by 0.24 eV), and by 0.3 at most. In a change of those from one species or surface to another it missed by 0.23 eV, or 25% of the changes' mean size. That met our own marks. On the molecules by which we chose the PAW files, r²SCAN's shifts differed on average from those of all-electron PySCF, whose whole core relaxes, by 0.04 eV for N (1%; 8 molecules; 0.02 eV in the final-state part alone), 0.05 eV for C (1%; 10 molecules; 0.03 eV in the final-state part alone) and 0.18 eV for Si (7%; 6 molecules; 0.11 eV in the final-state part alone). In tests on a few insulators and semiconductors, a line moved by 0.03 eV on average and 0.16 at most with the holes twice as far apart, at the same coverage (21 holes, in PBEsol); by 0.03 eV on average and 0.10 at most with a thicker slab (9 holes, in PBEsol); by 0.01 eV on average and 0.08 at most with a finer k-mesh (15 holes, in PBEsol); by 0.03 eV on average and 0.13 at most with a cutoff of 600 eV and exact projectors (9 holes, in r²SCAN). No shift of a surface species from a free molecule was checked against measurements, and such a one also has the error of the face's vacuum level. The lines are for this coverage, and include the field of the species in the other cells. In three PBEsol tests outside metals, a quarter of the coverage moved a line by 0.14 to 0.37 eV, or 14 to 27% of the species' change to the vacuum level. A line also depends on its structure: bonds 0.02 Å shorter moved one molecule's Hf 4f by 0.22 eV.", "substrate": {"about": "Its own lines are of a hole on one atom near the clean slab's middle, which is only 6 Å under its outermost atoms, moved by their initial-state shifts to the mean of that element's atoms there.", "binding_energy_eV": {"Si 2p3/2": {"r²SCAN": 103.57, "HSE06": 103.68, "PBEsol": 103.71}}, "standard_deviation_of_those_atoms'_levels_in_r²SCAN_eV": {"Si": 0.15}, "electronic_permittivity_in_the_slab's_middle_in_r²SCAN": 11.3, "change_of_the_vacuum_level_from_the_clean_face's_in_r²SCAN_eV": -0.14}, "lines": [{"line": "N 1s", "atom": "N1", "which_is": "N in BuNH2 (which has no bond to the surface), bonded to 2 H and C", "atoms_like_it_with_itself": 1, "bond_lengths_ang": {"H": [1.02, 1.02], "C": [1.47]}, "hydrogen_bonds": ["accepted from O, 1.59 Å from the H", "donated to O, 2.03 Å from the H"], "height_over_the_clean_face's_outermost_heavy_atom_ang": 0.7, "binding_energy_eV": {"r²SCAN": 403.64, "HSE06": 403.67, "PBEsol": 403.63}, "shifts": [{"from": "free BuNH2's N bonded to 2 H and C", "eV": {"r²SCAN": -1.11, "HSE06": -1.11, "PBEsol": -1.17}, "initial-state_part_in_r²SCAN_eV": 0.78, "final-state_part_in_r²SCAN_eV": -1.89}], "in_r²SCAN": {"bader_charge_without_and_with_the_hole_e": [-1.22, -1.3], "species'_gain_of_bader_electrons_with_the_hole": 0.16, "correction_for_the_hole's_images_already_included_eV": 2.97}}, {"line": "C 1s", "atom": "C2", "which_is": "C in BuNH2 (which has no bond to the surface), bonded to 2 H, N and C", "atoms_like_it_with_itself": 1, "bond_lengths_ang": {"H": [1.09, 1.09], "N": [1.47], "C": [1.52]}, "height_over_the_clean_face's_outermost_heavy_atom_ang": 2.1, "binding_energy_eV": {"r²SCAN": 290.43, "HSE06": 290.46, "PBEsol": 290.42}, "shifts": [{"from": "free BuNH2's C bonded to 2 H, N and C", "eV": {"r²SCAN": -0.84, "HSE06": -0.83, "PBEsol": -0.89}, "initial-state_part_in_r²SCAN_eV": 0.44, "final-state_part_in_r²SCAN_eV": -1.28}], "in_r²SCAN": {"bader_charge_without_and_with_the_hole_e": [0.47, -0.73], "species'_gain_of_bader_electrons_with_the_hole": 0.09, "correction_for_the_hole's_images_already_included_eV": 3.23}}, {"line": "C 1s", "atom": "C3", "which_is": "C in BuNH2 (which has no bond to the surface), bonded to 2 H and 2 C", "atoms_like_it_with_itself": 2, "bond_lengths_ang": {"H": [1.1, 1.1], "C": [1.52, 1.52]}, "height_over_the_clean_face's_outermost_heavy_atom_ang": 2.4, "binding_energy_eV": {"r²SCAN": 289.51, "HSE06": 289.54, "PBEsol": 289.53}, "shifts": [{"from": "free BuNH2's C bonded to 2 H and 2 C (the one at 290.58 eV in r²SCAN, 1.52 and 1.52 Å from its heavy neighbours)", "eV": {"r²SCAN": -1.07, "HSE06": -1.06, "PBEsol": -1.11}, "initial-state_part_in_r²SCAN_eV": 0.1, "final-state_part_in_r²SCAN_eV": -1.17}], "in_r²SCAN": {"bader_charge_without_and_with_the_hole_e": [0.09, -1.03], "species'_gain_of_bader_electrons_with_the_hole": 0.07, "correction_for_the_hole's_images_already_included_eV": 3.33}}, {"line": "C 1s", "atom": "C4", "which_is": "C in BuNH2 (which has no bond to the surface), bonded to 3 H and C", "atoms_like_it_with_itself": 1, "bond_lengths_ang": {"H": [1.09, 1.09, 1.09], "C": [1.52]}, "height_over_the_clean_face's_outermost_heavy_atom_ang": 2.8, "binding_energy_eV": {"r²SCAN": 289.47, "HSE06": 289.49, "PBEsol": 289.46}, "shifts": [{"from": "free BuNH2's C bonded to 3 H and C", "eV": {"r²SCAN": -1.08, "HSE06": -1.07, "PBEsol": -1.12}, "initial-state_part_in_r²SCAN_eV": 0.02, "final-state_part_in_r²SCAN_eV": -1.1}], "in_r²SCAN": {"bader_charge_without_and_with_the_hole_e": [-0.03, -1.08], "species'_gain_of_bader_electrons_with_the_hole": 0.05, "correction_for_the_hole's_images_already_included_eV": 3.39}}], "agreement_of_the_functionals": {"shifts_whose_sign_they_agree_on": 4, "shifts_whose_sign_they_disagree_on": 0, "their_mean_span": "0.05 eV, or 5% of the shifts' mean size"}, "structure": {"about": "In Å, with z along the outward normal. The atoms with lines are numbered, and the rest of the species and the slab's nearest atoms follow.", "cell_ang": [[10.872, 0.0, 0.0], [0.0, 10.872, 0.0], [0.0, 0.0, 25.0]], "atoms": ["N1 0.00 0.00 0.00", "C2 -0.48 0.26 1.36", "C3 0.79 2.45 1.74", "C4 0.66 3.93 2.09", "C -0.56 1.74 1.74", "H 0.01 4.44 1.38", "H 0.22 4.06 3.09", "H 1.63 4.43 2.08", "H 1.26 2.36 0.76", "H 1.46 1.95 2.45", "H -1.24 2.24 1.04", "H -1.02 1.82 2.73", "H 0.19 -0.27 2.05", "H -1.47 -0.20 1.46", "H -0.56 0.53 -0.66", "H 0.96 0.32 -0.11", "H -0.05 -1.55 -0.37", "O 2.90 0.49 -0.69", "H -0.09 3.28 -0.85", "H -2.87 0.56 -0.82", "O -0.06 -2.54 -0.65", "H 3.49 1.19 -0.37", "Si -3.21 0.92 -2.24", "Si 3.28 -0.06 -2.23", "Si -1.40 1.84 -3.44", "H -2.01 6.55 -0.32", "H 2.61 -4.92 -0.82", "Si -0.47 3.65 -2.25", "Si 1.44 -1.02 -3.37", "O -2.56 5.85 -0.67"]}, "run_times": ["the ground state of a slab in VASP, in PBEsol and then r²SCAN, with its answer to a field (100 atoms): 717 s on 16 vCPUs (AMD EPYC).", "the ground state of a slab in VASP, in PBEsol and then r²SCAN and then HSE06 (100 atoms): 611 s on 16 vCPUs (Intel Xeon).", "a core hole of a slab in VASP, in PBEsol and then r²SCAN, 4 runs (100 atoms): 230 to 350 s each on 16 vCPUs (AMD EPYC, Intel Xeon).", "a core hole of a slab in VASP, in PBEsol and then r²SCAN and then HSE06, 4 runs (100 atoms): 365 to 544 s each on 16 vCPUs (AMD EPYC, Intel Xeon)."]}